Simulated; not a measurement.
{"formula": "CdFe2O4", "space_group": "Fd-3m", "property": "relaxed structure and ground state", "method": {"name": "BEEF-vdW", "program": "VASP 6.6.1", "in_general": "The crystal is relaxed with density functional theory in VASP, a plane-wave PAW code, using BEEF-vdW, a nonlocal van der Waals functional that was trained on molecules, solids and surfaces, with spin. DFT starts from a learned potential's guess (PET-MAD or PET-OMat) where that lies near the starting structure, and from the starting structure too where the guess goes far. A few collinear magnetic orders are tried wherever a moment survives, and the relaxation keeps the starting symmetry unless such an order lowers it. All this is at 0 K, for perfectly ordered crystals, without zero-point energy, spin–orbit coupling or a Hubbard U. VASP gives the energies, forces and stresses, and our own optimiser moves the atoms and the cell, with the stress corrected for the finite cutoff."}, "structure": {"origin_choice": 2, "cell": {"a": 8.836}, "sites": [["Cd", "8a", 0.125, 0.125, 0.125], ["Fe", "16d", 0.5, 0.5, 0.5], ["O", "32e", 0.2679, 0.2679, 0.2679]], "relaxed_in": "BEEF-vdW", "starting_structure": "a calculated one from the Materials Project", "before_relaxation": {"space_group": "Fd-3m", "origin_choice": 2, "cell": {"a": 8.736}, "sites": [["Cd", "8a", 0.125, 0.125, 0.125], ["Fe", "16d", 0.5, 0.5, 0.5], ["O", "32e", 0.2672, 0.2672, 0.2672]]}}, "values": {"volume_Å3_per_atom": 12.32, "density_g_per_cm3": 5.55, "formation_energy_eV_per_atom": -1.203, "band_gap_eV": 0.7, "least_direct_gap_eV": 0.75, "magnetic_order": "antiferromagnetic", "net_spin_moment_μB_per_formula_unit": 0.0, "largest_atomic_spin_moment_μB": 3.73}, "notes_on_the_results": {"notes": ["Relaxed CdFe₂O₄: space group Fd-3m, 14 atoms in the primitive cell, 12.32 Å³ per atom, 5.55 g/cm³", "Neighbours: Cd has 4 O at 2.19 Å [CdO₄ tetrahedron]. Fe has 6 O at 2.06 Å [FeO₆ octahedron, angles 81 to 99°]. O has 3 Fe at 2.06 Å and 1 Cd at 2.19 Å. The shortest Fe–Fe distance is 3.12 Å, Cd–Fe 3.66 Å and Cd–Cd 3.83 Å.", "Formation energy: −1.203 eV per atom, from hcp Cd (space group P6_3/mmc), ferromagnetic bcc Fe (space group Im-3m) and O₂ molecules.", "Magnetism: antiferromagnetic, with no net moment. Spins are opposed in 2/3 of the Fe–Fe pairs at 3.12 Å. The spins form (210) layers 1.0 Å apart, two up and two down. The moments within atomic spheres, whose radii are about 0.4 of each atom's shortest bond and so grow with it, are Fe ±3.73, O ±0.08 μB.", "This is the lowest state found from six collinear starts. On the structure relaxed from parallel spins, rougher runs with fewer k-points give the states these energies in meV per Fe, by the share of Fe–Fe pairs that are opposed: this order (2/3 at 3.14 Å and 1/3 at 5.43 Å), −114; 2/3 at 3.14 Å and 2/3 at 5.43 Å, −103; half at 3.14 Å and half at 5.43 Å, −78; 1/3 at 3.14 Å and 2/3 at 5.43 Å, −74; parallel, 0. With each relaxed and with the full k-points, this state lies 121 meV per Fe below parallel spins. The list leaves out the state without moments, which lies at +961. In the list, the state at 0 is a metal.", "This order strains the crystal by up to 1.0% and shifts atoms by up to 0.01 Å, which is averaged out in the structure above.", "Band gap (BEEF-vdW): 0.70 eV, indirect. The least direct gap is 0.75 eV. That is in the zone of the magnetic cell, which is twice as large as the crystal's primitive cell and folds its bands."]}, "run_times": {"this_calculation": ["VASP, BEEF-vdW single point, 7 runs (14 atoms): from 39 s (5×5×5 k-mesh, light settings) to 4.3 min (7×7×7 k-mesh, spin-polarised) on 16 vCPUs, summing to 15 min.", "VASP, BEEF-vdW single point, 5 runs (28 atoms, spin-polarised): from 3.2 min (54 k-points, light settings) to 7.7 min (64 k-points) on 32 vCPUs, summing to 26 min.", "The learned potential PET-OMat, finite-difference Hessian to precondition DFT's relaxation, 5 runs: from 6 s (14 atoms) to 11 s (28 atoms) on 4 vCPUs (AMD EPYC), summing to 46 s.", "VASP, BEEF-vdW relaxation, 2 runs (14 atoms, 5×5×5 k-mesh): 3.9 min (spin-polarised, 3 steps) and 5.5 min (6 steps) on 16 vCPUs.", "VASP, BEEF-vdW relaxation, 3 runs (28 atoms, spin-polarised): from 15 min (36 k-points, 4 steps) to 20 min (150 k-points, 3 steps) on 32 vCPUs, summing to 55 min.", "VASP, BEEF-vdW single point with band energies (28 atoms, 64 k-points, bands at 74 k-points, spin-polarised): 26 min on 32 vCPUs (AMD EPYC).", "Together these used 63 vCPU-hours."]}}